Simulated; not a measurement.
{"material": "Cr(110) on HfC(110) (rock salt structure)", "family": "metal films on conducting carbides and nitrides", "design": {"metal": "Cr(110)", "substrate": "HfC(110)"}, "interface": "Cr(110) on HfC(110) (rock salt structure)", "metal_structure": "bcc", "model": "A clean film on a clean face, at 0 K. It is strained to a common cell with at least six of its atoms to a layer, and never to a smaller one or a multiple of that, even where the two lattices match, so it usually meets the face at many different sites. The work of adhesion is the work to part them, or twice the metal's surface energy if that is less. The contact angle follows from it by the Young–Dupré equation.", "method": "r²SCAN+rVV10 with PAW at 450 eV, in our DFT code. The learned potential PET-MAD searched for the face's reconstruction and the film's placing, and DFT relaxed the lowest that it found, with the ceramic's lower half held and the film's outer layers rigid. There is no dipole correction. The ceramic's surface energy is that of the lowest reconstruction that PET-MAD found in short searches of the face's smallest cell and of larger ones, by r²SCAN+rVV10 in our DFT code, with its own PAW datasets and a smooth cutoff centred on 390 eV. It was relaxed on the slab's top, and the underside's share was taken off, so that the value is for a slab with it on both faces. A longer search might lower it. The metal's surface energy is for the film's own strain, by r²SCAN+rVV10 in our DFT code, with its own PAW datasets and a smooth cutoff centred on 480 eV. The crystal was strained in the plane as the film is, and its planes' spacing was relaxed. A slab of eight such planes, with one cell in the plane and so no room to reconstruct, was relaxed, and counted from that crystal. With no strain that method gives 3.13 J/m², against 3.13 at 450 eV in our DFT code. Each material's crystal, the ceramic's surface energy and an insulator's band edges were calculated once beforehand, and aren't among this design's timed runs. The crystals and edges are from our DFT code.", "check_against_measurements": {"summary": "The work of adhesion was compared with published wetting, mostly read at second hand (Samsonov 1980, Xiao 1996, Nicholas 1998, Frage 2002, and others). Nearly all is of liquid drops, whose works were divided by 0.78, the median ratio of the liquids' measured tensions to the calculated surface energies. Only six pairs on these crystals were scored, too few for a verdict. Changes between Ag, Cu, Co and Ni on TiN were 0.89 J/m² off, against 1.68 for predicting none. The one change of substrate was 2.7 J/m² off, against a single doubtful angle for Co on ZrN, so the least change is supported only for a change of metal. On TiN and TiC, Ag, Cu, Co and Sn came out 0.5 to 1.2 J/m² too high. Pairs that reacted in the laboratory or were disputed were left out, though some are allowed here, such as Co on TiC. The angle was not scored, and the height is unchecked. Those six are all on the rock salt structure. Two that were found later, Cu on Mo₂C and Ag on Ti₂SnC, were missed by 0.1 and 0.2 J/m². The second was calculated to wet fully, so its value is just twice silver's surface energy. The other structures are unchecked, as are films of Sb, Bi and compounds.", "properties": {"work of adhesion": {"bar": "missed, with an error in a change of 1.30 J/m² where at most 0.45 was allowed, on 4 independent changes where 8 were needed", "least_change_taken_as_resolved": "1.5 J/m²"}}}, "warnings": ["This method makes chromium far too magnetic, with 2.4 to 2.8 μB inside test films and a lattice constant of 2.945 Å in our DFT code, and 2.7 μB and 2.950 Å for the crystal in VASP, against a measured 0.62 μB and 2.884 Å (as quoted by Harris-Lee et al. 2021, arXiv:2103.02532). Held nonmagnetic, in cells of other strains, its surface energy was a quarter higher, and its work to part about 0.1 J/m² higher on three oxides and 1.0 higher on one nitride. So its values needn't be real chromium's.", "The pair was screened for reactions by a potential with no spin, which can miss this metal's."], "caution": "Some of these results are doubtful; see the notes after them.", "work_of_adhesion_J_per_m2": null, "work_to_part_J_per_m2": null, "work_to_part_before_sides_relax_J_per_m2": null, "work_to_part_by_PET_MAD_J_per_m2": null, "given_back_as_sides_relax_J_per_m2": null, "contact_angle_degrees": null, "metal_surface_energy_J_per_m2": 3.42, "ceramic_surface_energy_mean_of_both_faces_J_per_m2": 3.9, "first_layer_above_highest_ceramic_atom_angstrom": 1.58, "first_layer_to_nearest_ceramic_atom": {"Cr–C": {"least_angstrom": 2.14, "mean_angstrom": 2.22, "film_atoms": 8, "film_atoms_near_the_least": 8, "near_means_within_angstrom": 0.35}, "Cr–Hf": {"least_angstrom": 2.59, "mean_angstrom": 2.71, "film_atoms": 8, "film_atoms_near_the_least": 8, "near_means_within_angstrom": 0.35}}, "in_the_top_angstrom_of_a_cell_of_the_bare_face": "1 C and 1 Hf, for the reconstruction under the film", "area_angstrom2": 45.5, "film_principal_strains": [-0.0372, -0.0372], "angle_as_laid_between_film_shortest_in_plane_bond_and_face_shortest_repeat_degrees": 0.0, "k_mesh": [5, 3, 1], "structure_relaxed_by_PET_MAD": {"cell_angstrom": [[3.274, 4.63, 0.0], [-6.548, 4.63, 0.0], [0.0, 0.0, 25.582]], "elements": ["C", "C", "C", "Hf", "Hf", "Hf", "C", "C", "C", "Hf", "Hf", "Hf", "C", "C", "C", "Hf", "Hf", "Hf", "C", "C", "C", "Hf", "Hf", "Hf", "C", "C", "C", "Hf", "Hf", "Hf", "Cr", "Cr", "Cr", "Cr", "Cr", "Cr", "Cr", "Cr", "Cr", "Cr", "Cr", "Cr", "Cr", "Cr", "Cr", "Cr", "Cr", "Cr", "Cr", "Cr", "Cr", "Cr", "Cr", "Cr", "Cr", "Cr", "Cr", "Cr", "Cr", "Cr", "Cr", "Cr"], "positions_angstrom": [[-3.274, 6.945, 5.5], [0.0, 2.315, 5.5], [0.0, 6.945, 5.5], [-3.274, 4.631, 5.58], [-0.0, 0.001, 5.58], [-0.0, 4.631, 5.58], [-1.638, 4.631, 7.022], [-4.912, 4.631, 7.022], [1.637, 4.631, 7.022], [-1.637, 6.946, 7.056], [1.637, 2.316, 7.056], [-1.637, 2.316, 7.056], [-3.274, 6.945, 8.716], [-0.0, 2.315, 8.716], [-3.274, 2.315, 8.716], [-3.274, 4.63, 8.716], [0.0, 0.0, 8.716], [0.0, 4.63, 8.716], [-1.638, 4.63, 10.366], [-4.904, 4.644, 10.31], [1.629, 4.616, 10.313], [-1.636, 6.957, 10.35], [1.635, 2.317, 10.285], [-1.644, 2.307, 10.352], [-3.214, 7.031, 12.39], [-0.047, 2.235, 12.388], [0.007, 6.948, 12.481], [-3.307, 4.677, 11.811], [0.002, 0.002, 11.776], [0.03, 4.585, 11.812], [1.612, 5.88, 13.819], [-1.594, 8.011, 13.814], [3.276, 8.026, 14.094], [0.02, 10.496, 14.09], [0.832, 8.083, 14.036], [4.134, 5.812, 13.996], [-0.807, 5.813, 14.04], [2.432, 3.451, 13.999], [0.01, 6.947, 15.984], [3.286, 4.631, 15.915], [1.648, 9.26, 16.049], [4.922, 6.945, 16.015], [2.477, 6.942, 15.995], [-0.812, 9.24, 16.001], [0.834, 4.652, 16.002], [-2.455, 6.949, 15.993], [1.647, 5.786, 18.0], [-1.627, 8.102, 18.0], [3.284, 8.102, 18.0], [0.01, 10.417, 18.0], [0.829, 8.102, 18.0], [4.103, 5.787, 18.0], [-0.808, 5.787, 18.0], [2.466, 3.471, 18.0], [0.01, 6.944, 20.082], [3.284, 4.629, 20.082], [1.647, 9.259, 20.082], [4.921, 6.944, 20.082], [2.466, 6.944, 20.082], [-0.808, 9.259, 20.082], [0.829, 4.629, 20.082], [-2.445, 6.944, 20.082]]}, "structure_relaxed_by_DFT": {"cell_angstrom": [[3.274, 4.63, 0.0], [-6.548, 4.63, 0.0], [0.0, 0.0, 25.582]], "elements": ["C", "C", "C", "Hf", "Hf", "Hf", "C", "C", "C", "Hf", "Hf", "Hf", "C", "C", "C", "Hf", "Hf", "Hf", "C", "C", "C", "Hf", "Hf", "Hf", "C", "C", "C", "Hf", "Hf", "Hf", "Cr", "Cr", "Cr", "Cr", "Cr", "Cr", "Cr", "Cr", "Cr", "Cr", "Cr", "Cr", "Cr", "Cr", "Cr", "Cr", "Cr", "Cr", "Cr", "Cr", "Cr", "Cr", "Cr", "Cr", "Cr", "Cr", "Cr", "Cr", "Cr", "Cr", "Cr", "Cr"], "positions_angstrom": [[-3.274, 6.945, 5.5], [0.0, 2.315, 5.5], [0.0, 6.945, 5.5], [-3.274, 4.631, 5.58], [-0.0, 0.001, 5.58], [-0.0, 4.631, 5.58], [-1.638, 4.631, 7.022], [-4.912, 4.631, 7.022], [1.637, 4.631, 7.022], [-1.637, 6.946, 7.056], [1.637, 2.316, 7.056], [-1.637, 2.316, 7.056], [-3.274, 6.945, 8.716], [0.0, 2.315, 8.716], [-3.274, 2.315, 8.716], [-3.274, 4.63, 8.716], [0.0, 0.0, 8.716], [0.0, 4.63, 8.716], [-1.637, 4.63, 10.36], [-4.903, 4.645, 10.316], [1.629, 4.614, 10.317], [-1.626, 6.947, 10.342], [1.637, 2.315, 10.293], [-1.648, 2.312, 10.343], [-3.235, 7.028, 12.327], [-0.034, 2.232, 12.325], [0.002, 6.946, 12.416], [-3.289, 4.678, 11.801], [0.0, -0.001, 11.756], [0.015, 4.584, 11.802], [1.634, 5.886, 13.79], [-1.622, 8.004, 13.789], [3.258, 8.047, 14.111], [0.031, 10.473, 14.11], [0.821, 8.095, 14.07], [4.162, 5.796, 14.006], [-0.807, 5.797, 14.074], [2.398, 3.464, 14.008], [0.007, 6.945, 16.117], [3.281, 4.63, 16.041], [1.644, 9.26, 16.162], [4.918, 6.945, 16.141], [2.468, 6.939, 16.122], [-0.818, 9.249, 16.122], [0.832, 4.641, 16.123], [-2.454, 6.951, 16.122], [1.644, 5.788, 18.23], [-1.63, 8.103, 18.23], [3.281, 8.103, 18.23], [0.007, 10.418, 18.23], [0.826, 8.103, 18.23], [4.1, 5.788, 18.23], [-0.811, 5.788, 18.23], [2.463, 3.472, 18.23], [0.007, 6.945, 20.312], [3.281, 4.63, 20.312], [1.644, 9.26, 20.312], [4.918, 6.945, 20.312], [2.463, 6.945, 20.312], [-0.811, 9.26, 20.312], [0.826, 4.63, 20.312], [-2.448, 6.945, 20.312]]}, "notes_on_the_results": {"warnings": ["The ceramic's top, from which the height is taken, is at its highest C, and 0.48 Å above the bare face's. Of the atoms in its outer 1 Å, 3 of 3 C have risen by 0.39 to 0.48 Å. The rest have kept their heights within 0.1 Å.", "The film wasn't laid on the reconstruction whose surface energy is given, but on a costlier one. On the lower one its height, its structure and any barrier could differ a good deal.", "To fit the cell, the film's area is reduced by over 5%. The metal's surface energy is that strained film's. The comparison with measurements used unstrained ones, so it doesn't test this one."], "why_null": "Values of work_of_adhesion_J_per_m2, work_to_part_J_per_m2, work_to_part_before_sides_relax_J_per_m2, work_to_part_by_PET_MAD_J_per_m2, given_back_as_sides_relax_J_per_m2 and contact_angle_degrees that aren't known to be sound are left out."}, "run_times": ["search of a film's placings with PET-MAD (62 atoms): 53 s on 16 vCPUs (AMD EPYC).", "r²SCAN+rVV10 relaxation of a slab in our DFT code, 6 runs (30 to 62 atoms): 29 to 539 s each on 16 vCPUs (AMD EPYC, Intel Xeon).", "r²SCAN+rVV10 relaxation of a metal's crystal and slab in our DFT code, 2 runs (16 atoms): 45 to 83 s each on 16 vCPUs (AMD EPYC)."]}